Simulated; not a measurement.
{"material": "amorphous SiO₂/largely crystalline HfO₂ with an oxide layer of 75% Al and 25% Ho", "family": "dipole layers between amorphous silica and largely crystalline hafnia", "design": {"dopant": "Al", "codopant": "Ho", "share": 25}, "added_cations_1e14_per_cm2": {"Al": 5.44, "Ho": 1.81}, "method": "Learned potentials made this structure. NEP89 quenched the two films, and PET-MAD relaxed them, and then, with every mass set to 25 u, melted the middle of the stack at 5000 K, held it at 3200 K for 4.5 ps, cooled it to 1400 K in 9 ps and then to 100 K, and relaxed it. r²SCAN in our DFT code at 500 eV (PAW, Γ point, dipole correction) then relaxed it for up to 12 steps, towards 0.12 eV/Å. Atoms tagged 0 stayed where the potentials put them, and those tagged 2 moved as one body. The undoped stacks' and crystalline oxides' values were calculated beforehand in our DFT code, with the same PAW files. A threshold shift is the vacuum step of a blank, which is the same stack with a layer of HfO₂, less this stack's. The learned potential is poor for open 4f shells, so it melted Y in place of Ho, and only the DFT relaxation tells the two apart. There Ho is trivalent, with its 4f electrons held in the core, so their levels are left out of the gap.", "check_against_measurements": "This method missed its check: for six elements, differences between mean shifts were 0.32 V off, where 0.25 was allowed and predicting no change gives 0.44. That supports a large change's direction, and not its size. The other quantities are unchecked. Measured with Al alone, in other stacks: +40 mV for each 10¹⁴/cm² (Suarez-Segovia et al., IEEE Electron Device Letters), and +0.12 V for 0.56 nm of its oxide (Zheng et al., IEEE Transactions on Electron Devices, 2022). No measured shift was compared for Ho.", "limits": "There is no silicon channel, gate metal or fixed charge, and the layer was put at the interface by hand. The potentials have no explicit long-range electrostatics. PET-MAD's energies favour large dipoles more than r²SCAN's do, so it probably exaggerates differences between layers. The slab's free faces can set its gap. The melt's height is fixed by an assumed volume for each oxide, which the added thickness mostly repeats.", "note": "This is one small glass. Its step scatters from glass to glass by 0.6 to 1.2 V, depending on the layer, so only the mean of many is a prediction. A state's shares are as our DFT code divides it among the atoms, and another division would give other shares.", "caution": "Some of these results are doubtful; see the notes after them.", "zero_of_the_shifts": "The blank only adds HfO₂ to HfO₂, which should shift nothing, yet its vacuum step lies 0.26 ± 0.05 V from that of the stack with no layer, for an unknown cause. So the zero of these shifts is unsure by about that much, and those from the blank were mostly more negative than the measured ones.", "threshold_shift_of_all_cells_V": {"mean": 0.084, "standard_error": 0.072, "cells": 127, "mean_from_the_stack_with_no_layer": 0.348}, "r2SCAN": {"vacuum_step_hafnia_less_silica_eV": -1.84, "slab_gap_eV": 3.802, "highest_filled_state_shares": {"Si": 0.0, "O": 0.94, "Hf": 0.02, "Al": 0.04, "Ho": 0.0}, "lowest_empty_state_shares": {"Si": 0.0, "O": 0.4, "Hf": 0.6, "Al": 0.0, "Ho": 0.0}, "threshold_shift_V": 0.239, "largest_force_left_eV_per_angstrom": 0.119, "dopants": {"Al": {"effective_coordination_number": 4.48, "oxygen_bond_angstrom": 1.81, "share_of_its_oxygens_on_Si": 0.35, "share_of_its_oxygens_on_Hf": 0.65}, "Ho": {"effective_coordination_number": 4.61, "oxygen_bond_angstrom": 2.225, "share_of_its_oxygens_on_Si": 0.62, "share_of_its_oxygens_on_Hf": 0.25}}, "Si_O_Si_bridges": 42, "oxygens_on_one_Si": 12, "O_O_bonds": 0}, "structure_from_the_learned_potentials": {"cell_angstrom": [10.5, 10.5, 28.0], "elements": "Si Si Si Si O Si O O O O O O O O Si O Si O O O O Si Si O Si O Si Si O Si O Si O O Si O O Si Si O Si O O O Si O Si O O O O O O O O Si O O O Si O O O O O O Si O O O Si O O O O Hf Hf Hf O O Hf O Hf O Hf O O Hf O O Hf Hf O O Hf Hf O O Hf Hf O O O O Hf O O Hf O Hf O O Hf O O O O O O O Hf O O O O Hf Hf O O O O O Hf Hf O O O O O O O O Hf Hf Al O Al O O O Al O O O O Ho O Al Ho Al O O Al O", "tags": "10110101010010101001100110010000001010010001110011011111001011010101111012222222211112211112212111111122111221212121221211121121221112221212222211111111111111111111", "positions_angstrom": [[6.877, 1.635, 13.16], [0.029, 0.477, 5.996], [4.693, 2.944, 11.958], [1.204, 1.249, 9.539], [0.359, 4.674, 5.357], [9.429, 2.647, 10.684], [9.82, 3.483, 7.379], [9.374, 1.109, 11.297], [0.684, 6.24, 7.566], [7.026, 0.56, 11.927], [0.181, 1.954, 5.344], [3.672, 9.9, 7.648], [9.827, 7.644, 9.986], [10.15, 7.222, 5.368], [4.416, 4.098, 9.223], [7.643, 7.976, 5.446], [10.228, 6.358, 8.964], [6.54, 6.491, 7.244], [8.519, 3.264, 5.076], [2.108, 10.158, 12.792], [0.114, 8.075, 12.818], [5.299, 6.483, 8.255], [2.772, 0.63, 7.046], [3.779, 4.087, 12.618], [8.284, 10.405, 11.086], [7.267, 3.893, 7.298], [9.726, 9.904, 8.517], [2.324, 6.192, 10.173], [4.418, 3.445, 7.747], [9.18, 8.419, 5.872], [9.658, 9.838, 5.196], [4.358, 3.107, 6.177], [4.987, 6.878, 5.165], [2.139, 1.494, 8.275], [10.368, 8.037, 14.433], [1.559, 10.446, 6.204], [5.828, 1.048, 14.314], [0.732, 6.16, 5.936], [6.57, 6.749, 5.655], [5.141, 7.984, 8.861], [3.713, 6.039, 5.828], [9.44, 8.628, 7.491], [3.912, 6.239, 7.432], [4.706, 2.972, 10.345], [3.775, 8.864, 9.044], [2.664, 7.641, 9.436], [8.556, 4.02, 8.253], [9.779, 0.637, 7.44], [4.09, 1.509, 12.52], [8.897, 6.286, 12.201], [2.232, 6.563, 5.435], [0.215, 2.512, 9.702], [5.54, 5.284, 9.305], [8.502, 8.973, 11.758], [8.302, 3.214, 9.656], [9.476, 7.666, 11.657], [7.074, 5.351, 5.005], [8.817, 5.601, 8.576], [9.709, 3.446, 12.037], [9.993, 3.36, 5.767], [0.78, 5.701, 10.01], [2.071, 1.397, 10.883], [3.708, 4.437, 5.48], [0.572, 10.218, 9.394], [3.584, 1.677, 6.088], [2.633, 6.279, 11.766], [7.146, 3.866, 5.673], [3.057, 4.861, 9.594], [3.877, 9.827, 10.311], [8.394, 10.156, 9.462], [2.665, 5.234, 13.026], [5.812, 2.971, 5.443], [5.796, 5.045, 17.365], [0.756, 6.553, 22.942], [7.76, 6.553, 22.935], [4.26, 10.434, 21.465], [6.009, 2.598, 22.565], [7.759, 10.436, 21.466], [6.009, 4.069, 21.172], [9.511, 6.598, 20.979], [9.508, 2.598, 22.572], [7.742, 0.183, 15.942], [4.186, 9.108, 16.744], [7.026, 2.405, 17.288], [9.4, 1.438, 15.528], [6.01, 6.597, 20.979], [9.51, 4.069, 21.181], [0.758, 9.349, 17.514], [3.565, 10.143, 15.105], [4.303, 7.799, 18.518], [7.71, 8.727, 16.355], [7.76, 5.184, 21.462], [7.755, 3.746, 22.992], [0.843, 5.328, 19.292], [0.759, 5.186, 21.468], [7.755, 4.349, 17.101], [2.564, 10.324, 17.525], [8.127, 2.092, 14.058], [9.351, 6.879, 18.807], [4.045, 3.837, 17.353], [4.066, 5.321, 19.275], [7.397, 7.726, 18.285], [2.506, 1.349, 20.982], [2.508, 9.322, 21.181], [0.448, 3.971, 17.694], [0.747, 0.301, 19.354], [9.676, 2.853, 18.624], [0.757, 10.436, 21.468], [6.011, 1.346, 20.982], [5.878, 6.51, 18.838], [2.505, 6.6, 20.984], [2.162, 2.835, 17.843], [4.259, 5.185, 21.464], [4.502, 2.574, 18.794], [4.261, 6.551, 22.938], [5.812, 8.215, 16.073], [9.508, 9.32, 21.176], [4.26, 3.744, 22.99], [4.345, 0.129, 19.441], [6.01, 9.318, 21.175], [6.034, 1.197, 18.88], [9.511, 5.483, 17.418], [7.712, 5.41, 19.292], [0.758, 1.304, 22.943], [0.091, 0.805, 14.184], [2.686, 1.22, 18.913], [2.509, 2.598, 22.568], [10.051, 0.523, 17.263], [7.758, 8.995, 22.993], [0.756, 8.996, 22.993], [0.839, 7.91, 18.983], [5.488, 0.195, 17.198], [2.492, 6.669, 18.761], [2.508, 7.848, 22.569], [4.26, 8.993, 22.992], [0.759, 3.746, 22.995], [10.079, 3.292, 15.938], [7.759, 1.303, 22.942], [7.89, 0.43, 19.296], [4.258, 1.302, 22.937], [2.509, 4.071, 21.179], [9.508, 1.349, 20.985], [6.009, 7.847, 22.565], [9.508, 7.847, 22.565], [3.178, 0.202, 11.6], [9.512, 8.333, 17.361], [6.277, 1.324, 16.032], [1.278, 4.42, 13.271], [2.362, 5.257, 17.034], [0.796, 9.145, 15.284], [9.577, 1.137, 19.018], [4.627, 2.502, 15.935], [8.793, 8.163, 14.8], [0.409, 6.572, 14.991], [2.322, 1.757, 14.547], [9.439, 4.902, 13.729], [2.398, 7.783, 16.807], [1.797, 10.462, 14.45], [1.111, 2.221, 12.791], [4.018, 1.362, 14.55], [7.836, 4.798, 15.297], [6.206, 2.984, 12.53], [2.056, 6.43, 15.667], [3.109, 6.002, 14.377]]}, "structure_after_r2SCAN": {"cell_angstrom": [10.5, 10.5, 28.0], "elements": "Si Si Si Si O Si O O O O O O O O Si O Si O O O O Si Si O Si O Si Si O Si O Si O O Si O O Si Si O Si O O O Si O Si O O O O O O O O Si O O O Si O O O O O O Si O O O Si O O O O Hf Hf Hf O O Hf O Hf O Hf O O Hf O O Hf Hf O O Hf Hf O O Hf Hf O O O O Hf O O Hf O Hf O O Hf O O O O O O O Hf O O O O Hf Hf O O O O O Hf Hf O O O O O O O O Hf Hf Al O Al O O O Al O O O O Ho O Al Ho Al O O Al O", "tags": "10110101010010101001100110010000001010010001110011011111001011010101111012222222211112211112212111111122111221212121221211121121221112221212222211111111111111111111", "positions_angstrom": [[6.809, 1.356, 13.028], [0.029, 0.477, 5.996], [4.761, 2.877, 11.884], [1.197, 1.251, 9.53], [0.359, 4.674, 5.357], [9.42, 2.643, 10.696], [9.82, 3.483, 7.379], [9.25, 1.122, 11.271], [0.684, 6.24, 7.566], [6.935, 0.36, 11.75], [0.181, 1.954, 5.344], [3.672, 9.9, 7.648], [9.875, 7.703, 9.855], [10.15, 7.222, 5.368], [4.41, 4.09, 9.21], [7.643, 7.976, 5.446], [10.234, 6.356, 8.926], [6.54, 6.491, 7.244], [8.519, 3.264, 5.076], [2.178, 9.98, 12.652], [0.276, 7.859, 12.616], [5.299, 6.483, 8.255], [2.772, 0.63, 7.046], [3.99, 4.119, 12.501], [8.283, 10.343, 11.002], [7.267, 3.893, 7.298], [9.726, 9.904, 8.517], [2.339, 6.194, 10.104], [4.418, 3.445, 7.747], [9.18, 8.419, 5.872], [9.658, 9.838, 5.196], [4.358, 3.107, 6.177], [4.987, 6.878, 5.165], [2.139, 1.494, 8.275], [10.56, 7.843, 14.231], [1.559, 10.446, 6.204], [5.792, 0.599, 14.077], [0.732, 6.16, 5.936], [6.57, 6.749, 5.655], [5.16, 7.983, 8.851], [3.713, 6.039, 5.828], [9.44, 8.628, 7.491], [3.912, 6.239, 7.432], [4.735, 2.919, 10.278], [3.795, 8.86, 9.003], [2.67, 7.646, 9.376], [8.556, 4.02, 8.253], [9.779, 0.637, 7.44], [4.049, 1.499, 12.46], [8.891, 6.248, 11.922], [2.232, 6.563, 5.435], [0.201, 2.499, 9.712], [5.515, 5.29, 9.318], [8.667, 8.982, 11.739], [8.309, 3.246, 9.677], [9.546, 7.634, 11.504], [7.074, 5.351, 5.005], [8.817, 5.601, 8.576], [9.777, 3.38, 12.077], [9.993, 3.36, 5.767], [0.777, 5.732, 10.01], [2.067, 1.379, 10.873], [3.708, 4.437, 5.48], [0.55, 10.232, 9.415], [3.584, 1.677, 6.088], [2.736, 6.283, 11.671], [7.146, 3.866, 5.673], [3.02, 4.82, 9.546], [3.936, 9.838, 10.246], [8.363, 10.11, 9.4], [2.854, 5.222, 12.892], [5.812, 2.971, 5.443], [6.052, 4.691, 17.077], [1.002, 6.178, 22.649], [8.005, 6.178, 22.642], [4.505, 10.059, 21.172], [6.254, 2.224, 22.272], [8.004, 10.061, 21.173], [6.254, 3.694, 20.88], [9.756, 6.223, 20.687], [9.753, 2.223, 22.279], [7.906, -0.251, 15.723], [4.365, 8.855, 16.474], [7.326, 2.068, 16.964], [9.459, 1.136, 15.394], [6.255, 6.222, 20.686], [9.755, 3.694, 20.888], [0.949, 9.049, 17.33], [3.613, 9.895, 14.911], [4.512, 7.436, 18.232], [7.872, 8.318, 16.075], [8.005, 4.809, 21.169], [8.0, 3.371, 22.7], [1.116, 4.955, 19.037], [1.004, 4.811, 21.175], [8.089, 4.056, 16.718], [2.75, 10.049, 17.294], [7.912, 1.758, 14.149], [9.545, 6.578, 18.544], [4.289, 3.577, 17.11], [4.3, 4.963, 18.986], [7.596, 7.383, 18.012], [2.751, 0.975, 20.69], [2.753, 8.947, 20.888], [0.696, 3.658, 17.482], [0.969, -0.07, 19.087], [10.048, 2.515, 18.48], [1.002, 10.061, 21.175], [6.256, 0.971, 20.689], [6.098, 6.137, 18.53], [2.75, 6.225, 20.691], [2.418, 2.548, 17.57], [4.504, 4.81, 21.171], [4.76, 2.244, 18.498], [4.506, 6.176, 22.645], [5.956, 7.9, 15.821], [9.753, 8.946, 20.883], [4.505, 3.369, 22.698], [4.603, -0.219, 19.138], [6.255, 8.943, 20.882], [6.285, 0.867, 18.556], [9.8, 5.208, 17.166], [7.956, 5.063, 18.986], [1.004, 0.929, 22.65], [0.143, 0.705, 13.969], [2.965, 0.935, 18.637], [2.754, 2.223, 22.275], [10.231, 0.241, 17.033], [8.003, 8.62, 22.7], [1.001, 8.621, 22.7], [1.025, 7.56, 18.764], [5.643, -0.04, 16.864], [2.713, 6.368, 18.514], [2.753, 7.474, 22.276], [4.505, 8.618, 22.699], [1.004, 3.371, 22.702], [9.963, 3.032, 15.855], [8.004, 0.928, 22.649], [8.131, 0.085, 19.013], [4.503, 0.927, 22.644], [2.754, 3.696, 20.886], [9.753, 0.974, 20.693], [6.254, 7.472, 22.272], [9.753, 7.472, 22.273], [3.194, 0.162, 11.516], [9.705, 8.044, 17.108], [6.53, 1.04, 15.674], [1.485, 4.375, 13.175], [2.588, 5.005, 16.776], [0.885, 8.987, 15.084], [9.818, 0.805, 18.781], [4.849, 2.285, 15.655], [8.97, 7.787, 14.517], [0.62, 6.4, 14.794], [2.384, 1.559, 14.516], [9.581, 5.032, 13.496], [2.527, 7.565, 16.616], [1.851, 10.302, 14.289], [1.23, 2.22, 12.776], [4.084, 1.126, 14.441], [8.048, 4.807, 15.018], [6.265, 2.776, 12.455], [2.241, 6.225, 15.484], [3.343, 5.992, 14.216]]}, "notes_on_the_results": {"known_limit": "Where our DFT code holds a lanthanide's 4f shell in the core, it uses pslibrary's PAW files with an added f projector. That projector was set by agreement with VASP, so a repeat in VASP isn't wholly independent. "}, "run_times": ["melt and quench of 2 cells with the learned potential PET-MAD, 64 runs (164 atoms): 3,241 to 6,886 s each on 4 vCPUs (AMD EPYC, Intel Xeon).", "r²SCAN relaxation in our DFT code, 128 runs (164 atoms): 120 to 968 s each on 16 vCPUs (AMD EPYC, Intel Xeon).", "HSE06 single point in our DFT code, 4 runs (164 atoms): 566 to 756 s each on 16 vCPUs (AMD EPYC, Intel Xeon)."]}